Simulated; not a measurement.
{"formula": "ScNi4Al3", "space_group": "R-3m", "property": "optical response and colour of a metal", "method": {"name": "r²SCAN", "program": "dft", "known_error": "In our tests on 21 metals, its reflectance near 633 nm missed the measured one by 4 percentage points in the median, but by 19 to 28 in copper, TiN and AuAl₂, and in an earlier test by 38 in VN."}, "notes": ["The spectrum is that of independent particles, without local fields or spin–orbit coupling. The free electrons' damping isn't calculated, but taken as 0.1 eV. The transitions between bands are smeared by 0.1 eV, and their lifetimes, which would smooth peaks and dips, are left out.", "A reflectance is a flat surface's at normal incidence, and the colour is that of its mirror reflection in daylight. They and ε are means over polarisations. The film is free-standing and has that mean ε, and the sunlight is AM1.5G. The sphere is far smaller than the wavelength, and a value for a range is a mean over photon energy.", "The lowest plasmon is taken as the first energy at which ε₁ rises through zero with an ε₂ under 2, or under 5 if that zero is sharp. The strongest peak of energy loss can lie far higher. Over 8 eV ε₁ often grazes zero, so the plasmon can be many eV wide, and another zero could have counted. Its energy hasn't been tested against measurement."], "values": {"unscreened_plasma_energy_of_free_electrons_eV": 5.14, "least_unscreened_plasma_energy_over_polarisations_eV": 4.83, "polarisation_of_plasmon_and_onset": "none, as they are those of the mean ε", "lowest_plasmon_eV": 16.41, "interband_onset_eV": null, "reflectance_percent": {"450 nm": 42, "550 nm": 47, "633 nm": 50, "650 nm": 51}, "permittivity_at_633_nm": {"ε1": -1.8, "ε2": 13}, "interband_ε2": {"0.5 eV": 40, "0.75 eV": 22, "1 eV": 18, "1.25 eV": 16, "1.5 eV": 16, "2 eV": 13, "3 eV": 11, "5 eV": 9.9}, "plasmonic_quality_−ε1/ε2_at_633_nm": 0.13, "colour_CIELAB": {"L*": 74, "a*": 1, "b*": 5, "C*": 5}, "sunlight_absorbed_by_an_opaque_piece_percent": 41, "daylight_through_a_10_nm_film_percent": 34, "width_of_hyperbolic_range_eV": 0.0, "absorption_of_a_small_sphere_in_water_um2_per_um3": {"400 to 700 nm": 19, "700 to 1350 nm": 7.5}, "mean_interband_ε2_from_800_to_2500_nm": 20}, "structure": {"cell": {"a": 4.137, "c": 20.515}, "sites": [["Sc", "3a", 0, 0, 0], ["Ni", "6c", 0, 0, 0.1275], ["Ni", "6c", 0, 0, 0.3804], ["Al", "3b", 0, 0, 0.5], ["Al", "6c", 0, 0, 0.2476]], "relaxed_in": "r²SCAN", "starting_structure": "a calculated one from the Alexandria database"}, "ground_state": {"method": "r²SCAN", "program": "dft", "energy_above_hull_meV_per_atom": 27, "magnetic_order": "none"}, "notes_on_the_results": {"notes": ["The free electrons' plasma energy is 5.14 eV (5.3 across c and 4.8 along c). The mean ε₁ first rises through zero at 2.43 eV, but with an ε₂ of 12 that is too damped to count as a plasmon. The lowest zero that is sharp, or has little loss, is the plasmon at 16.41 eV.", "The mean ε₂ of the transitions between bands is already over 1 at 0.3 eV, the lowest energy that is looked at, so no onset is given. A clear window, in which it stays under 1 just above the plasmon, is looked for only where the plasmon lies under 5 eV.", "At 633 nm, by axis, ε is 0.11 + 13i across c and −5.5 + 14i along c. Depending on the polarisation, it reflects 46% across c and 57% along c, a contrast of 11 points.", "The absorption of a small sphere of it in water has no strong, clear peak between 0.5 and 5 eV, but rises to 48 μm² per μm³ by 5 eV. The sphere's plasmon needs ε₁ near −3.5 and a small ε₂.", "From 1.95 eV to 2.69 eV, ε₁ is negative for one polarisation and positive for another, and that is the widest of several such stretches. But to count as hyperbolic it has to be larger in size than ε₂ in both, and no such range is 0.05 eV wide. Within that stretch it comes nearest at 2.52 eV, where ε is 1.5 + 12i across c and −1.5 + 11i along c."]}, "run_times": {"this_property": ["r²SCAN single point with independent-particle optics (8 atoms, 784 k-points, 106 bands, k·p interpolation between the k-points): 82 s on 4 vCPUs (AMD EPYC)."]}}